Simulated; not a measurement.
{"formula": "Mo2TeS3", "space_group": "P3m1", "property": "piezoelectric response", "method": {"name": "r²SCAN+rVV10, from the Berry phases and stresses of strained cells, the Born charges and the vibrations at Γ, at 0 K, with the response to a field in r²SCAN", "program": "dft", "known_error": "In our tests of r²SCAN on three crystals like wurtzite, d₃₃ was 2 to 20% from the measured one, and a soft crystal's coefficients, or those whose electrons' and atoms' parts largely cancel, can be much further off."}, "notes": ["The coefficients are the independent ones of one domain, in Voigt's notation, with x along a and y in the plane of a and b. e is for a held strain, and d for a free crystal. Both change sign in the inverted crystal.", "The values leave out spin–orbit coupling."], "caution": "Some of these results are doubtful; see the notes after them.", "values": {"largest_longitudinal_e_C_per_m2": 0.28, "largest_longitudinal_d_pC_per_N": 5.6, "largest_shear_d_pC_per_N": 4.5, "size_of_hydrostatic_d_pC_per_N": 5.4, "largest_longitudinal_g_mV_m_per_N": 90.7, "largest_thickness_coupling_k2_percent": 2.5, "largest_shear_thickness_coupling_k2_percent": 1.2, "largest_clamped_film_e31f_C_per_m2": 0.08, "largest_harvesting_figure_GPa": 0.04, "e_C_per_m2": {"e15": -0.06, "e22": 0.06, "e31": -0.03, "e33": -0.28}, "d_pC_per_N": {"d15": -3.9, "d22": 0.4, "d31": 0.1, "d33": -5.6}, "elastic_constants_GPa": {"C11": 205, "C12": 50.1, "C13": 11.3, "C33": 50.7, "C44": 16.1, "C14": 0.0}}, "structure": {"cell": {"a": 3.259, "c": 12.854}, "sites": [["Mo", "1a", 0, 0, 0], ["Mo", "1b", "1/3", "2/3", 0.4737], ["Te", "1a", 0, 0, 0.624], ["S", "1a", 0, 0, 0.3572], ["S", "1b", "1/3", "2/3", 0.1192], ["S", "1b", "1/3", "2/3", 0.8811]], "relaxed_in": "r²SCAN+rVV10", "starting_structure": "a calculated one from the Materials Project"}, "ground_state": {"method": "r²SCAN+rVV10", "program": "dft", "energy_above_hull_meV_per_atom": 55, "magnetic_order": "none"}, "notes_on_the_results": {"notes": ["The longitudinal e is largest in size along c, at −0.28 C/m². Of that, −0.10 comes from the electrons with the atoms held, and −0.18 from the atoms' shifts, to which the vibration at 235 cm⁻¹ (49% Te, 33% Mo and 18% S, by kinetic energy) gives −0.15.", "A plate's most nearly longitudinal thickness vibration has a coupling k² of up to 2.5%, with the plate's normal along c. Along it, the static permittivity with the cell held is 6.8, and the stiffness against stretching is 51 GPa. A shear thickness vibration's k² is up to 1.2%, with the normal along (x, y, z) = (0.00, 0.50, 0.87). Its motion is along (x, y, z) = (0.00, −0.42, 0.91), with an e of 0.20 C/m² in size and a stiffness at zero field of 36.7 GPa. The static permittivity along that normal is 9.5.", "In a film that its substrate holds in the plane, the transverse coefficient e₃₁,f, which is the charge on its faces for a stretch in the plane, is up to 0.08 C/m² in size, with the film's normal along (x, y, z) = (0.00, −1.00, 0.10). With that normal, e₃₁,f is +0.08 C/m² for a stretch along (x, y, z) = (1.00, 0.00, 0.00), against 0.00 for one across that. Of the +0.08, −0.04 comes from the electrons with the atoms held, and +0.12 from the atoms' shifts, to which the vibration at 346 cm⁻¹ (64% S and 35% Mo, by kinetic energy) gives +0.08. The harvesting figure e₃₁,f²/ε is under 0.1 GPa.", "In size, the largest longitudinal d is 5.6 pC/N, along c. The largest voltage coefficient g of a plate with electrodes on its faces, which is d over the free crystal's permittivity, both along its normal, is 90.7 mV m/N, along c. The largest shear coefficient of any cut is 4.5 pC/N in size, with the field along (x, y, z) = (0.00, 0.82, 0.57), and the shear in a plane that contains the field. The hydrostatic coefficient, which is the polarisation that an equal pressure on all sides gives, is 5.4 pC/N in size. For a field along the polar axis, in whichever sense gives the larger result, the least of the three principal strain coefficients is −0.1 pC/N. That is no further from zero than its error of 0.8 pC/N, so its sign isn't settled.", "The remaining notes are on the crystal's structure and ground state.", "Learned potentials relaxed some other structures of this formula and put them higher, and DFT didn't calculate them, so one may still be lower.", "In r²SCAN+rVV10, a gap as narrow as this crystal's is often half the real one, or less."]}, "run_times": {"this_property": ["r²SCAN+rVV10 finite-difference Γ-point phonons with their ground state (6 atoms, 225 k-points): 51 s on 16 vCPUs (Intel Xeon).", "r²SCAN DFPT permittivity and Born charges with their ground state (6 atoms, 225 k-points, further k-points of its own for the field's response): 17 s on 16 vCPUs (Intel Xeon).", "r²SCAN+rVV10 single point with Berry-phase polarisation (6 atoms, 784 k-points): 27 s on 4 vCPUs (Intel Xeon).", "r²SCAN+rVV10 single point with Berry-phase polarisation, 4 runs (6 atoms, 784 k-points): 13 to 24 s each on 16 vCPUs (Intel Xeon), summing to 78 s.", "Together these used 41 vCPU-minutes."]}}